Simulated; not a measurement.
{"series": "Si–F pairs in conductors", "what_changes": "the host", "about": "These values are gathered from the members' own records, and the series may have further members that aren't given here. A pair of members is compared in the methods that have both. The methods disagree on it if two put it in opposite orders, each by more than any stated margin, and it's otherwise too close to tell if one is within that margin. Signs are counted likewise. A percentage is null where the mean size is within the margin. Agreement between methods doesn't show that they're right.", "quantities": [{"quantity": "the greatest binding energy among the forms calculated, positive where the two attract, in eV", "methods_and_checks": [{"for": ["Al, with Si (in place of Al) and F (off-centre in a vacancy of Al)"], "about": "Plane-wave PAW DFT in VASP 6.6.1, at 0 K and with no zero-point energy, in one periodic supercell of the ideal crystal. The learned potential PET-MAD proposed starts, and r²SCAN relaxed them. PBEsol and RPBE are single points on those structures, scaled to each one's own volume, and might themselves prefer others. r²SCAN is corrected to a denser k-mesh, on which the other two ran self-consistently. All three share r²SCAN's correction for elastic images. Against five measured pairs of substitutional metals in Cu and Ag, r²SCAN's mean error is 0.03 eV (29%), and it missed our mark on their differences, so close members may be out of order. It binds six measured pairs with interstitial guests in Nb and Ta 8 to 80% too weakly, which met our mark for two interstitials, and missed it for an interstitial with a substitutional guest. Compounds haven't been checked. In three tests in Al and Cu, a larger cell moved r²SCAN's values by 0.001 to 0.08 eV (2 to 60%)."}, {"for": ["Cu, with Si (in place of Cu) and F (in place of Cu)", "Mo, with Si (in place of Mo) and F (off-centre in a vacancy of Mo)", "Ru, with Si (in place of Ru) and F (off-centre in a vacancy of Ru)"], "about": "Plane-wave PAW DFT in VASP 6.6.1, at 0 K and with no zero-point energy, in one periodic supercell of the ideal crystal. The learned potential PET-MAD proposed starts, and r²SCAN relaxed them. PBEsol and RPBE are single points on those structures, scaled to each one's own volume, and might themselves prefer others. All three share r²SCAN's corrections for a denser k-mesh and for elastic images. Against five measured pairs of substitutional metals in Cu and Ag, r²SCAN's mean error is 0.03 eV (29%), and it missed our mark on their differences, so close members may be out of order. It binds six measured pairs with interstitial guests in Nb and Ta 8 to 80% too weakly, which met our mark for two interstitials, and missed it for an interstitial with a substitutional guest. Compounds haven't been checked. In three tests in Al and Cu, a larger cell moved r²SCAN's values by 0.001 to 0.08 eV (2 to 60%)."}], "members": [{"member": "Al, with Si (in place of Al) and F (off-centre in a vacancy of Al)", "note": "r²SCAN's are 3.23 Å apart. Its own record lists doubts.", "r²SCAN": 0.112, "PBEsol": 0.072, "RPBE": 0.076}, {"member": "Cu, with Si (in place of Cu) and F (in place of Cu)", "note": "r²SCAN's are 3.08 Å apart.", "r²SCAN": 0.118, "PBEsol": 0.104, "RPBE": 0.099}, {"member": "Mo, with Si (in place of Mo) and F (off-centre in a vacancy of Mo)", "note": "r²SCAN's are 2.65 Å apart. Its own record lists doubts.", "r²SCAN": 0.322, "PBEsol": 0.328, "RPBE": 0.31}, {"member": "Ru, with Si (in place of Ru) and F (off-centre in a vacancy of Ru)", "note": "r²SCAN's are 2.38 Å apart. Its own record lists doubts.", "r²SCAN": 0.408, "PBEsol": 0.454, "RPBE": 0.445}], "agreement": {"margin": 0.02, "all methods": {"on_each_member's_sign": {"agree": 4, "disagree": 0}, "on_each_pair's_order": {"agree": 5, "disagree": 0, "too_close_to_tell": 1}}, "PBEsol against r²SCAN": {"on_each_member's_sign": {"agree": 4, "disagree": 0}, "on_each_pair's_order": {"agree": 5, "disagree": 0, "too_close_to_tell": 1}, "mean_difference": -0.0005, "mean_absolute_difference_as_percent_of_the_mean_size": 11.0, "mean_absolute_difference_in_changes_between_members_as_percent_of_their_mean_size": 25.5}, "RPBE against r²SCAN": {"on_each_member's_sign": {"agree": 4, "disagree": 0}, "on_each_pair's_order": {"agree": 5, "disagree": 0, "too_close_to_tell": 1}, "mean_difference": -0.0075, "mean_absolute_difference_as_percent_of_the_mean_size": 10.8, "mean_absolute_difference_in_changes_between_members_as_percent_of_their_mean_size": 20.7}}}, {"quantity": "the binding energy of the closest form calculated (r²SCAN's lowest of any within 0.15 Å of the least distance), positive where the two attract, in eV", "methods_and_checks": [{"for": ["Al, with Si (in place of Al) and F (off-centre in a vacancy of Al)"], "about": "Plane-wave PAW DFT in VASP 6.6.1, at 0 K and with no zero-point energy, in one periodic supercell of the ideal crystal. The learned potential PET-MAD proposed starts, and r²SCAN relaxed them. PBEsol and RPBE are single points on those structures, scaled to each one's own volume, and might themselves prefer others. r²SCAN is corrected to a denser k-mesh, on which the other two ran self-consistently. All three share r²SCAN's correction for elastic images. Against five measured pairs of substitutional metals in Cu and Ag, r²SCAN's mean error is 0.03 eV (29%), and it missed our mark on their differences, so close members may be out of order. It binds six measured pairs with interstitial guests in Nb and Ta 8 to 80% too weakly, which met our mark for two interstitials, and missed it for an interstitial with a substitutional guest. Compounds haven't been checked. In three tests in Al and Cu, a larger cell moved r²SCAN's values by 0.001 to 0.08 eV (2 to 60%)."}, {"for": ["Cu, with Si (in place of Cu) and F (in place of Cu)", "Mo, with Si (in place of Mo) and F (off-centre in a vacancy of Mo)", "Ru, with Si (in place of Ru) and F (off-centre in a vacancy of Ru)"], "about": "Plane-wave PAW DFT in VASP 6.6.1, at 0 K and with no zero-point energy, in one periodic supercell of the ideal crystal. The learned potential PET-MAD proposed starts, and r²SCAN relaxed them. PBEsol and RPBE are single points on those structures, scaled to each one's own volume, and might themselves prefer others. All three share r²SCAN's corrections for a denser k-mesh and for elastic images. Against five measured pairs of substitutional metals in Cu and Ag, r²SCAN's mean error is 0.03 eV (29%), and it missed our mark on their differences, so close members may be out of order. It binds six measured pairs with interstitial guests in Nb and Ta 8 to 80% too weakly, which met our mark for two interstitials, and missed it for an interstitial with a substitutional guest. Compounds haven't been checked. In three tests in Al and Cu, a larger cell moved r²SCAN's values by 0.001 to 0.08 eV (2 to 60%)."}], "members": [{"member": "Al, with Si (in place of Al) and F (off-centre in a vacancy of Al)", "note": "r²SCAN's are 2.59 Å apart. Its own record lists doubts.", "r²SCAN": -0.077, "PBEsol": -0.099, "RPBE": -0.049}, {"member": "Cu, with Si (in place of Cu) and F (in place of Cu)", "note": "r²SCAN's are 1.80 Å apart.", "r²SCAN": -0.105, "PBEsol": -0.037, "RPBE": 0.011}, {"member": "Mo, with Si (in place of Mo) and F (off-centre in a vacancy of Mo)", "note": "r²SCAN's are 2.65 Å apart. Its own record lists doubts.", "r²SCAN": 0.322, "PBEsol": 0.328, "RPBE": 0.31}, {"member": "Ru, with Si (in place of Ru) and F (off-centre in a vacancy of Ru)", "note": "r²SCAN's are 2.38 Å apart. Its own record lists doubts.", "r²SCAN": 0.408, "PBEsol": 0.454, "RPBE": 0.445}], "agreement": {"margin": 0.02, "all methods": {"on_each_member's_sign": {"agree": 3, "disagree": 0, "too_close_to_tell": 1}, "on_each_pair's_order": {"agree": 5, "disagree": 1}}, "PBEsol against r²SCAN": {"on_each_member's_sign": {"agree": 4, "disagree": 0}, "on_each_pair's_order": {"agree": 5, "disagree": 1}, "mean_difference": 0.0245, "mean_absolute_difference_as_percent_of_the_mean_size": 15.6, "mean_absolute_difference_in_changes_between_members_as_percent_of_their_mean_size": 16.0}, "RPBE against r²SCAN": {"on_each_member's_sign": {"agree": 3, "disagree": 0, "too_close_to_tell": 1}, "on_each_pair's_order": {"agree": 5, "disagree": 1}, "mean_difference": 0.0423, "mean_absolute_difference_as_percent_of_the_mean_size": 21.2, "mean_absolute_difference_in_changes_between_members_as_percent_of_their_mean_size": 20.3}}}]}